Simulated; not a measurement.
{"material": "Sr(111) on Nb₂C(0001) (anti-CdI₂ structure)", "family": "metal films on conducting carbides and nitrides", "design": {"metal": "Sr(111)", "substrate": "Nb2C(0001)"}, "interface": "Sr(111) on Nb₂C(0001) (anti-CdI₂ structure)", "metal_structure": "fcc", "model": "A clean film on a clean face, at 0 K. It is strained to a common cell with at least six of its atoms to a layer, and never to a smaller one or a multiple of that, even where the two lattices match, so it usually meets the face at many different sites. The work of adhesion is the work to part them, or twice the metal's surface energy if that is less. The contact angle follows from it by the Young–Dupré equation.", "method": "r²SCAN+rVV10 with PAW at 450 eV, in the DFT code. The learned potential PET-MAD searched for the face's reconstruction and the film's placing, and DFT relaxed the lowest that it found, with the ceramic's lower half held and the film's outer layers rigid. There is no dipole correction. Each material's crystal and surface energy, and an insulator's band edges, were calculated once beforehand, and aren't among this design's timed runs.", "check_against_measurements": {"summary": "The work of adhesion was compared with published wetting, mostly read at second hand (Samsonov 1980, Xiao 1996, Nicholas 1998, Frage 2002, and others). Nearly all is of liquid drops, whose works were divided by 0.78, the median ratio of the liquids' measured tensions to the calculated surface energies. Only six pairs on these crystals were scored, too few for a verdict. Changes between Ag, Cu, Co and Ni on TiN were 0.89 J/m² off, against 1.68 for predicting none. The one change of substrate was 2.7 J/m² off, against a single doubtful angle for Co on ZrN, so the least change is supported only for a change of metal. On TiN and TiC, Ag, Cu, Co and Sn came out 0.5 to 1.2 J/m² too high. Pairs that reacted in the laboratory or were disputed were left out, though some are allowed here, such as Co on TiC. The angle was not scored, and the height is unchecked. Those six are all on the rock salt structure. Two that were found later, Cu on Mo₂C and Ag on Ti₂SnC, were missed by 0.1 and 0.2 J/m². The second was calculated to wet fully, so its value is just twice silver's surface energy. The other structures are unchecked, as are films of Sb, Bi and compounds.", "properties": {"work of adhesion": {"bar": "missed, with an error in a change of 1.30 J/m² where at most 0.45 was allowed, on 4 independent changes where 8 were needed", "least_change_taken_as_resolved": "1.5 J/m²"}}}, "work_of_adhesion_J_per_m2": 0.86, "work_to_part_J_per_m2": 2.01, "work_to_part_before_sides_relax_J_per_m2": 2.04, "work_to_part_by_PET_MAD_J_per_m2": 1.79, "given_back_as_sides_relax_J_per_m2": {"film": 0.01, "ceramic": 0.02}, "contact_angle_degrees": 0, "metal_surface_energy_J_per_m2": 0.43, "ceramic_surface_energy_mean_of_both_faces_J_per_m2": 2.88, "first_layer_above_highest_ceramic_atom_angstrom": 3.0, "first_layer_to_nearest_ceramic_atom": {"Sr–Nb": {"least_angstrom": 3.09, "mean_angstrom": 3.27, "film_atoms": 7, "film_atoms_near_the_least": 7, "near_means_within_angstrom": 0.35}, "Sr–C": {"least_angstrom": 4.29, "mean_angstrom": 4.42, "film_atoms": 7, "film_atoms_near_the_least": 7, "near_means_within_angstrom": 0.35}}, "in_the_top_angstrom_of_a_cell_of_the_bare_face": "1 Nb", "area_angstrom2": 110.1, "film_principal_strains": [-0.0065, -0.0065], "angle_as_laid_between_film_shortest_in_plane_bond_and_face_shortest_repeat_degrees": 5.2, "k_mesh": [3, 3, 1], "crystals": ["Nb₂C is indexed in P-3m1, with a = 3.127 Å, c = 4.972 Å, as DFT relaxed it. It started from the Materials Project's entry mp-2318, which PET-MAD relaxed first."], "structure_relaxed_by_PET_MAD": {"cell_angstrom": [[-7.817, -8.124, 0.0], [3.127, -10.832, 0.0], [0.0, 0.0, 32.05]], "elements": ["Nb", "Nb", "Nb", "Nb", "Nb", "Nb", "Nb", "Nb", "Nb", "Nb", "Nb", "Nb", "Nb", "C", "C", "C", "C", "C", "C", "C", "C", "C", "C", "C", "C", "C", "Nb", "Nb", "Nb", "Nb", "Nb", "Nb", "Nb", "Nb", "Nb", "Nb", "Nb", "Nb", "Nb", "Nb", "Nb", "Nb", "Nb", "Nb", "Nb", "Nb", "Nb", "Nb", "Nb", "Nb", "Nb", "Nb", "C", "C", "C", "C", "C", "C", "C", "C", "C", "C", "C", "C", "C", "Nb", "Nb", "Nb", "Nb", "Nb", "Nb", "Nb", "Nb", "Nb", "Nb", "Nb", "Nb", "Nb", "Sr", "Sr", "Sr", "Sr", "Sr", "Sr", "Sr", "Sr", "Sr", "Sr", "Sr", "Sr", "Sr", "Sr", "Sr", "Sr", "Sr", "Sr", "Sr", "Sr", "Sr", "Sr", "Sr", "Sr", "Sr", "Sr", "Sr", "Sr"], "positions_angstrom": [[-1.564, -15.345, 5.5], [-3.127, -12.637, 5.5], [-4.69, -9.929, 5.5], [-0.0, -12.637, 5.5], [-1.564, -9.929, 5.5], [-3.127, -7.221, 5.5], [1.563, -9.929, 5.5], [-0.0, -7.221, 5.5], [-1.564, -4.513, 5.5], [-4.69, -15.345, 5.5], [-6.254, -12.637, 5.5], [-0.0, -1.805, 5.5], [-6.254, -7.221, 5.5], [-3.127, -16.248, 6.696], [-4.69, -13.54, 6.696], [-6.254, -10.832, 6.696], [-1.563, -13.54, 6.696], [-3.127, -10.832, 6.696], [-4.69, -8.124, 6.696], [0.0, -10.832, 6.696], [-1.563, -8.124, 6.696], [-3.127, -5.416, 6.696], [1.564, -8.124, 6.696], [0.0, -5.416, 6.696], [-1.563, -2.708, 6.696], [-7.817, -8.124, 6.696], [-3.127, -14.443, 7.938], [-4.69, -11.735, 7.938], [-6.254, -9.027, 7.938], [-1.563, -11.735, 7.938], [-3.127, -9.027, 7.938], [-4.69, -6.319, 7.938], [0.0, -9.027, 7.938], [-1.564, -6.319, 7.938], [-3.127, -3.611, 7.938], [1.564, -6.319, 7.938], [0.0, -3.611, 7.938], [1.564, -11.735, 7.938], [-4.69, -17.151, 7.938], [-1.581, -15.316, 10.469], [-3.129, -12.624, 10.495], [-4.694, -9.921, 10.484], [-0.007, -12.62, 10.486], [-1.571, -9.935, 10.467], [-3.149, -7.21, 10.43], [1.566, -9.927, 10.493], [0.012, -7.219, 10.431], [-1.561, -4.48, 10.432], [-4.686, -15.329, 10.484], [-6.235, -12.618, 10.468], [0.006, -1.781, 10.493], [-6.269, -7.204, 10.492], [-3.133, -16.236, 11.735], [-4.686, -13.53, 11.739], [-6.254, -10.816, 11.733], [-1.566, -13.521, 11.74], [-3.136, -10.824, 11.736], [-4.707, -8.107, 11.713], [-0.0, -10.823, 11.732], [-1.575, -8.122, 11.655], [-3.135, -5.39, 11.66], [1.564, -8.125, 11.714], [0.012, -5.405, 11.658], [-1.554, -2.686, 11.716], [-7.82, -8.111, 11.756], [-3.118, -14.44, 12.978], [-4.709, -11.725, 12.979], [-6.242, -9.007, 12.976], [-1.563, -11.703, 12.976], [-3.132, -8.97, 12.92], [-4.653, -6.287, 12.925], [-0.044, -8.993, 12.92], [-1.566, -6.308, 12.811], [-3.088, -3.619, 12.926], [1.523, -6.332, 12.925], [0.0, -3.645, 12.924], [1.557, -11.736, 12.976], [-4.706, -17.127, 12.976], [-4.487, -21.329, 15.868], [-2.731, -17.52, 15.874], [-8.764, -21.73, 15.895], [-6.901, -17.907, 15.872], [-1.986, -24.826, 15.891], [-8.063, -29.124, 15.888], [-6.261, -25.251, 15.73], [-6.502, -22.764, 19.52], [-4.719, -18.882, 19.532], [-2.934, -15.016, 19.549], [-8.961, -19.276, 19.541], [-4.055, -26.235, 19.524], [-2.263, -22.364, 19.545], [-8.286, -26.619, 19.511], [-8.525, -24.161, 23.048], [-6.738, -20.292, 23.048], [-4.951, -16.424, 23.048], [-3.164, -12.555, 23.048], [-6.068, -27.643, 23.048], [-4.281, -23.774, 23.048], [-2.494, -19.906, 23.048], [-4.504, -21.324, 26.55], [-2.718, -17.455, 26.55], [-8.748, -21.711, 26.55], [-6.961, -17.842, 26.55], [-2.047, -24.806, 26.55], [-8.078, -29.061, 26.55], [-6.291, -25.193, 26.55]]}, "structure_relaxed_by_DFT": {"cell_angstrom": [[-7.817, -8.124, 0.0], [3.127, -10.832, 0.0], [0.0, 0.0, 32.05]], "elements": ["Nb", "Nb", "Nb", "Nb", "Nb", "Nb", "Nb", "Nb", "Nb", "Nb", "Nb", "Nb", "Nb", "C", "C", "C", "C", "C", "C", "C", "C", "C", "C", "C", "C", "C", "Nb", "Nb", "Nb", "Nb", "Nb", "Nb", "Nb", "Nb", "Nb", "Nb", "Nb", "Nb", "Nb", "Nb", "Nb", "Nb", "Nb", "Nb", "Nb", "Nb", "Nb", "Nb", "Nb", "Nb", "Nb", "Nb", "C", "C", "C", "C", "C", "C", "C", "C", "C", "C", "C", "C", "C", "Nb", "Nb", "Nb", "Nb", "Nb", "Nb", "Nb", "Nb", "Nb", "Nb", "Nb", "Nb", "Nb", "Sr", "Sr", "Sr", "Sr", "Sr", "Sr", "Sr", "Sr", "Sr", "Sr", "Sr", "Sr", "Sr", "Sr", "Sr", "Sr", "Sr", "Sr", "Sr", "Sr", "Sr", "Sr", "Sr", "Sr", "Sr", "Sr", "Sr", "Sr"], "positions_angstrom": [[-1.564, -15.345, 5.5], [-3.127, -12.637, 5.5], [-4.69, -9.929, 5.5], [0.0, -12.637, 5.5], [-1.564, -9.929, 5.5], [-3.127, -7.221, 5.5], [1.563, -9.929, 5.5], [-0.0, -7.221, 5.5], [-1.564, -4.513, 5.5], [-4.69, -15.345, 5.5], [-6.254, -12.637, 5.5], [-0.0, -1.805, 5.5], [-6.254, -7.221, 5.5], [-3.127, -16.248, 6.696], [-4.69, -13.54, 6.696], [-6.254, -10.832, 6.696], [-1.563, -13.54, 6.696], [-3.127, -10.832, 6.696], [-4.69, -8.124, 6.696], [0.0, -10.832, 6.696], [-1.563, -8.124, 6.696], [-3.127, -5.416, 6.696], [1.564, -8.124, 6.696], [0.0, -5.416, 6.696], [-1.563, -2.708, 6.696], [-7.817, -8.124, 6.696], [-3.127, -14.443, 7.938], [-4.69, -11.735, 7.938], [-6.254, -9.027, 7.938], [-1.563, -11.735, 7.938], [-3.127, -9.027, 7.938], [-4.69, -6.319, 7.938], [0.0, -9.027, 7.938], [-1.564, -6.319, 7.938], [-3.127, -3.611, 7.938], [1.564, -6.319, 7.938], [0.0, -3.611, 7.938], [1.564, -11.735, 7.938], [-4.69, -17.151, 7.938], [-1.573, -15.333, 10.452], [-3.127, -12.636, 10.466], [-4.694, -9.93, 10.461], [-0.001, -12.633, 10.462], [-1.568, -9.942, 10.45], [-3.139, -7.221, 10.432], [1.566, -9.937, 10.468], [0.008, -7.228, 10.432], [-1.56, -4.5, 10.434], [-4.687, -15.344, 10.461], [-6.241, -12.632, 10.452], [0.006, -1.797, 10.47], [-6.264, -7.218, 10.468], [-3.131, -16.246, 11.7], [-4.69, -13.542, 11.698], [-6.252, -10.826, 11.703], [-1.56, -13.536, 11.698], [-3.132, -10.828, 11.696], [-4.699, -8.114, 11.688], [0.001, -10.834, 11.7], [-1.57, -8.126, 11.652], [-3.126, -5.408, 11.655], [1.56, -8.134, 11.687], [0.006, -5.417, 11.656], [-1.553, -2.703, 11.691], [-7.818, -8.123, 11.725], [-3.123, -14.443, 12.929], [-4.694, -11.735, 12.928], [-6.242, -9.018, 12.94], [-1.566, -11.727, 12.927], [-3.13, -8.996, 12.886], [-4.668, -6.297, 12.891], [-0.03, -9.017, 12.888], [-1.562, -6.319, 12.839], [-3.102, -3.622, 12.892], [1.54, -6.335, 12.889], [0.008, -3.639, 12.895], [1.56, -11.745, 12.941], [-4.702, -17.142, 12.938], [-4.504, -21.336, 15.95], [-2.704, -17.508, 15.949], [-8.752, -21.749, 15.945], [-6.914, -17.862, 15.95], [-2.024, -24.805, 15.945], [-8.038, -29.107, 15.946], [-6.273, -25.221, 15.933], [-6.504, -22.771, 19.578], [-4.715, -18.894, 19.578], [-2.934, -15.025, 19.574], [-8.955, -19.286, 19.574], [-4.05, -26.238, 19.579], [-2.254, -22.37, 19.574], [-8.281, -26.629, 19.579], [-8.516, -24.176, 23.11], [-6.729, -20.307, 23.11], [-4.942, -16.439, 23.11], [-3.155, -12.57, 23.11], [-6.059, -27.657, 23.11], [-4.272, -23.789, 23.11], [-2.485, -19.92, 23.11], [-4.495, -21.339, 26.612], [-2.708, -17.47, 26.612], [-8.739, -21.726, 26.612], [-6.952, -17.857, 26.612], [-2.038, -24.82, 26.612], [-8.069, -29.076, 26.612], [-6.282, -25.207, 26.612]]}, "work_of_adhesion_is_capped": "The calculated work to part is larger than the metal's own work of cohesion, so the work of adhesion is the latter. The work to part is the interface's, and a margin of under about 0.1 J/m² doesn't settle which would break first.", "run_times": ["search of a film's placings with PET-MAD (106 atoms): 110 s on 16 vCPUs (AMD EPYC).", "r²SCAN+rVV10 relaxation of a slab, 5 runs (28 to 106 atoms): 32 to 465 s each on 16 vCPUs (AMD EPYC, Intel Xeon)."]}